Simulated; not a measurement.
{"formula": "Ni2Mn3Fe(PO4)6", "space_group": "P1", "property": "orbital make-up of the electronic states", "method": {"name": "r²SCAN+U (U = 2.4 eV on Ni, 1.7 eV on Mn and 2.5 eV on Fe), with Löwdin's projections of the states", "program": "our DFT code", "known_error": "In our tests on eleven compounds of Cr to Ni, VASP's U, which acts on other orbitals than our DFT code's, gave the d states 1 to 9 points more of the valence edge, in one made the lowest empty state another band's, and moved the d states' centre up by up to 0.4 eV and the anion's p down by up to 0.6 in the five where those were compared, while another choice of orbitals often changes a share by 10 to 60% of itself."}, "notes": ["Our DFT code projects the states on free atoms' orbitals, made orthogonal by Löwdin's method, and our own script averages over energy, so counts and shares are approximate.", "A shell's centre is the mean energy of the middle 80% of its filled states, over all its element's atoms, and its marks are the means around their 10% and 90% points. Its count includes its share of the bonds, so a formally empty shell has one too.", "What a shell has below the lowest energy that is counted, as in the 2s bands of N, O and F, is left out, so its count can be short.", "Energies are from the valence-band top, and states are counted down to −12 eV. A shell may have gaps between its marks, so its centre is a mean and needn't be a level. Weight in a distant band can pull a mark far out, and the centre too.", "The U lowers the filled states of the shell that it acts on and raises the empty ones, so these figures depend on its size.", "The shares of the highest filled and the lowest empty state are means over any states that are degenerate with them. Those within 0.3 eV can differ, since a flatter band nearby can outweigh that state.", "The rest of the states lies in shells that aren't named, such as most elements' outer s, or in no orbital, as between the atoms. Most metals' empty p shells aren't projected on, so their neighbours' counts and shares take in part of that weight.", "The remaining notes are on the crystal's structure and ground state.", "In our tests on oxides, the gap in r²SCAN with a U missed measured ones by 0.5 eV on average, and was about as often too wide as too narrow.", "r²SCAN+U can choose the wrong magnetic order, or give one to a crystal that really has none.", "With a U, an order of the d orbitals can distort a crystal far more than it really does."], "caution": "The crystal's structure or ground state is in some doubt; see the notes after the results.", "values": {"filled_shells": {"Ni 3d": {"electrons_per_atom": 8.2, "centre_eV": -3.63, "lower_mark_eV": -6.2, "upper_mark_eV": -2.2}, "Mn 3d": {"electrons_per_atom": 4.8, "centre_eV": -4.76, "lower_mark_eV": -7.7, "upper_mark_eV": -1.7}, "Fe 3d": {"electrons_per_atom": 5.6, "centre_eV": -6.44, "lower_mark_eV": -8.5, "upper_mark_eV": -2.5}, "P 3p": {"electrons_per_atom": 1.0, "centre_eV": -6.11, "lower_mark_eV": -7.9, "upper_mark_eV": -3.1}, "O 2p": {"electrons_per_atom": 5.1, "centre_eV": -3.93, "lower_mark_eV": -7.9, "upper_mark_eV": -1.4}}, "shares_within_0.3_eV_of_the_valence_band_top_percent": {"O 2p": 46, "Mn 3d": 44, "P 3p": 2, "Ni 3d": 1, "the rest": 7}, "shares_within_0.3_eV_of_the_conduction_band_bottom_percent": {"Mn 3d": 58, "O 2p": 28, "P 3p": 2, "the rest": 11}, "shares_of_the_highest_filled_state_percent": {"O 2p": 50, "Mn 3d": 42, "P 3p": 1, "Ni 3d": 1, "the rest": 6}, "shares_of_the_lowest_empty_state_percent": {"Mn 3d": 61, "O 2p": 24, "P 3p": 3, "Ni 3d": 1, "the rest": 12}, "other_spins_edge_below_the_valence_band_top_eV": 0.84, "other_spins_edge_above_the_conduction_band_bottom_eV": 0.38, "top_and_bottom_have_opposite_spins": false}, "structure": {"cell": {"a": 8.269, "b": 8.319, "c": 8.399, "alpha": 60.49, "beta": 61.16, "gamma": 61.3}, "sites": [["Ni", "1a", 0, 0, 0], ["Ni", "1a", 0.4984, 0.4989, 0.503], ["Mn", "1a", 0.1348, 0.1431, 0.1468], ["Mn", "1a", 0.6397, 0.643, 0.6435], ["Mn", "1a", 0.8559, 0.8581, 0.8618], ["Fe", "1a", 0.3561, 0.3556, 0.3601], ["P", "1a", 0.0389, 0.7522, 0.4666], ["P", "1a", 0.2482, 0.5439, 0.9581], ["P", "1a", 0.4592, 0.0366, 0.7506], ["P", "1a", 0.5429, 0.9537, 0.251], ["P", "1a", 0.748, 0.4614, 0.0411], ["P", "1a", 0.9473, 0.2515, 0.5517], ["O", "1a", 0.0467, 0.9184, 0.2667], ["O", "1a", 0.0833, 0.7454, 0.9382], ["O", "1a", 0.1104, 0.3106, 0.5176], ["O", "1a", 0.1917, 0.3785, 0.9924], ["O", "1a", 0.2387, 0.5938, 0.4517], ["O", "1a", 0.2603, 0.0422, 0.9061], ["O", "1a", 0.3072, 0.5132, 0.1169], ["O", "1a", 0.3804, 0.9842, 0.1944], ["O", "1a", 0.4094, 0.5669, 0.7561], ["O", "1a", 0.4519, 0.2381, 0.5911], ["O", "1a", 0.5093, 0.8834, 0.6693], ["O", "1a", 0.513, 0.1152, 0.3061], ["O", "1a", 0.5632, 0.7511, 0.4172], ["O", "1a", 0.5899, 0.4503, 0.2394], ["O", "1a", 0.6157, 0.989, 0.8294], ["O", "1a", 0.6735, 0.5089, 0.8834], ["O", "1a", 0.7449, 0.4149, 0.5764], ["O", "1a", 0.7457, 0.932, 0.0882], ["O", "1a", 0.8269, 0.6164, 0.9966], ["O", "1a", 0.8814, 0.6787, 0.5053], ["O", "1a", 0.9091, 0.2615, 0.0497], ["O", "1a", 0.9307, 0.0851, 0.7539], ["O", "1a", 0.9705, 0.1964, 0.3958], ["O", "1a", 0.9942, 0.8223, 0.6248]], "relaxed_in": "r²SCAN+U (U = 2.4 eV on Ni, 1.7 eV on Mn and 2.5 eV on Fe)", "starting_structure": "a calculated one from the Materials Project"}, "ground_state": {"method": "r²SCAN+U", "program": "our DFT code", "energy_above_hull_meV_per_atom": 31, "magnetic_order": "ferrimagnetic", "kind_of_order_is_decided_in_this_method": false}, "notes_on_the_results": {"notes": ["The remaining notes are on the crystal's structure and ground state.", "The crystal's relaxation began in space group R3 with 36 atoms in the primitive cell, and didn't keep that symmetry.", "The magnetic order is undecided, since the lowest states are too close to rank with confidence.", "The electrons with a U may settle in several states, and this is the lowest that a search found in this cell."]}, "run_times": {"this_property": ["Our DFT code, r²SCAN+U single point with density of states (36 atoms, 5×5×5 k-mesh, 8×8×8 k-mesh for the density of states, spin-polarised): 14 min on 16 vCPUs (AMD EPYC)."]}}